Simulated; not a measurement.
{"formula": "NaBO2", "space_group": "R-3c", "property": "formation and cohesive energy", "units": {"formation energy": "eV per atom", "cohesive energy": "eV per atom"}, "notes": ["These energies are for 0 K, without zero-point motion, and without spin–orbit coupling unless their method names it.", "The starting structure is a calculated one from the Materials Project, with 24 atoms in the primitive cell.", "A method without structure_from relaxed the crystal itself. Its time sums all of its runs on this crystal, with any search of magnetic orders. A method with structure_from starts from that ground state, whose runs its time leaves out, and so does one with relaxed_again_from, which then relaxes the crystal by its own method. Runs on elements and free atoms, which many crystals share, are mostly left out too. Machines differ, so like runs' times can differ severalfold. K-points are counted before symmetry."], "calculated": {"learned potentials": [{"method": "MACE-MPA-0 (a learned potential that was trained on PBE), at its own relaxed structure and not DFT's", "program": "UPET 0.3.1; MACE 0.3.16; ASE 3.30", "values": {"formation energy": -2.227}, "vCPU_hours": 2.8, "longest_run": "The learned potentials MACE-MPA-0, PET-MAD, PET-OMat and PET-OMATPES, relaxation in each (108 atoms): 6.0 min on 4 vCPUs (AMD EPYC)", "time_is_shared_with": ["PET-MAD", "PET-OMATPES", "PET-OMat"]}, {"method": "PET-MAD (a learned potential that was trained on r²SCAN), at its own relaxed structure and not DFT's", "program": "UPET 0.3.1; MACE 0.3.16; ASE 3.30", "values": {"formation energy": -2.444}, "vCPU_hours": 2.8, "longest_run": "The learned potentials MACE-MPA-0, PET-MAD, PET-OMat and PET-OMATPES, relaxation in each (108 atoms): 6.0 min on 4 vCPUs (AMD EPYC)", "time_is_shared_with": ["PET-OMATPES", "PET-OMat", "MACE-MPA-0"]}, {"method": "PET-OMat (a learned potential that was trained on PBE), at its own relaxed structure and not DFT's", "program": "UPET 0.3.1; MACE 0.3.16; ASE 3.30", "values": {"formation energy": -2.263}, "vCPU_hours": 2.8, "longest_run": "The learned potentials MACE-MPA-0, PET-MAD, PET-OMat and PET-OMATPES, relaxation in each (108 atoms): 6.0 min on 4 vCPUs (AMD EPYC)", "time_is_shared_with": ["PET-MAD", "PET-OMATPES", "MACE-MPA-0"]}, {"method": "PET-OMATPES (a learned potential that was trained on r²SCAN), at its own relaxed structure and not DFT's", "program": "UPET 0.3.1; MACE 0.3.16; ASE 3.30", "values": {"formation energy": -2.434}, "vCPU_hours": 2.8, "longest_run": "The learned potentials MACE-MPA-0, PET-MAD, PET-OMat and PET-OMATPES, relaxation in each (108 atoms): 6.0 min on 4 vCPUs (AMD EPYC)", "time_is_shared_with": ["PET-MAD", "PET-OMat", "MACE-MPA-0"]}], "the local density approximation": [{"method": "LDA", "program": "our DFT code", "notes": ["Its PAW files were made for PBE, and in tests two programs' LDA formation energies typically differed by 0.01 eV per atom, and by 0.02 in oxides."], "values": {"formation energy": -2.501}, "vCPU_hours": 0.057, "longest_run": "Our DFT code, LDA single point with band energies (24 atoms, 54 k-points, bands at 48 k-points): 10 s on 4 vCPUs (AMD EPYC)"}], "GGAs": [{"method": "BLYP", "program": "our DFT code", "values": {"formation energy": -2.394}, "vCPU_hours": 0.056, "longest_run": "Our DFT code, BLYP relaxation (24 atoms, 54 k-points, 8 steps): 10 s on 4 vCPUs (AMD EPYC)"}, {"method": "PBE", "program": "VASP 6.6.1", "values": {"formation energy": -2.258}}, {"method": "PBE", "program": "our DFT code", "values": {"formation energy": -2.256}, "vCPU_hours": 0.058, "longest_run": "Our DFT code, PBE relaxation (24 atoms, 54 k-points, 8 steps): 10 s on 4 vCPUs (AMD EPYC)"}, {"method": "PBEsol", "program": "our DFT code", "values": {"formation energy": -2.29}, "vCPU_hours": 0.059, "longest_run": "Our DFT code, PBEsol single point with band energies (24 atoms, 54 k-points, bands at 48 k-points): 11 s on 4 vCPUs (AMD EPYC)"}, {"method": "PBEsol", "program": "VASP 6.6.1", "values": {"formation energy": -2.293}}, {"method": "revPBE", "program": "our DFT code", "values": {"formation energy": -2.157}, "vCPU_hours": 0.067, "longest_run": "Our DFT code, revPBE relaxation (24 atoms, 54 k-points, 9 steps): 11 s on 4 vCPUs (AMD EPYC)"}, {"method": "RPBE", "program": "our DFT code", "values": {"formation energy": -2.154}, "vCPU_hours": 0.067, "longest_run": "Our DFT code, RPBE relaxation (24 atoms, 54 k-points, 9 steps): 11 s on 4 vCPUs (AMD EPYC)"}], "GGAs with dispersion forces": [{"method": "BEEF-vdW", "program": "VASP 6.6.1", "values": {"formation energy": -2.288}}, {"method": "optB86b-vdW", "program": "VASP 6.6.1", "values": {"formation energy": -2.381}}, {"method": "optB88-vdW", "program": "VASP 6.6.1", "values": {"formation energy": -2.464}}, {"method": "PBE+D3", "program": "our DFT code", "values": {"formation energy": -2.304}, "vCPU_hours": 0.059, "longest_run": "Our DFT code, PBE+D3 relaxation (24 atoms, 54 k-points, 7 steps): 9 s on 4 vCPUs (AMD EPYC)"}, {"method": "rev-vdW-DF2", "program": "VASP 6.6.1", "values": {"formation energy": -2.371}}, {"method": "revPBE+D3", "program": "our DFT code", "values": {"formation energy": -2.244}, "vCPU_hours": 0.058, "longest_run": "Our DFT code, revPBE+D3 single point with band energies (24 atoms, 54 k-points, bands at 48 k-points): 9 s on 4 vCPUs (AMD EPYC)"}, {"method": "rVV10", "program": "VASP 6.6.1", "values": {"formation energy": -2.395}}, {"method": "vdW-DF-cx", "program": "VASP 6.6.1", "values": {"formation energy": -2.323}}, {"method": "vdW-DF2", "program": "VASP 6.6.1", "values": {"formation energy": -2.52}}, {"method": "vdW-DF3-opt2", "program": "VASP 6.6.1", "values": {"formation energy": -2.394}}, {"method": "BEEF-vdW, with its ensemble's spread", "program": "VASP 6.6.1", "relaxed_again_from": "r²SCAN", "uncertainty_of_the_calculation": {"formation energy": 0.22}, "values": {"formation energy": -2.288}}], "meta-GGAs": [{"method": "LAK", "program": "VASP 6.6.1", "values": {"formation energy": -2.445}}, {"method": "MS2", "program": "VASP 6.6.1", "values": {"formation energy": -2.297}}, {"method": "revTPSS", "program": "VASP 6.6.1", "notes": ["In our tests this functional took one or more elements, which it isn't run on, to energies that seem too low by over 0.1 eV per atom. A compound could do the same."], "values": {"formation energy": -2.249}}, {"method": "r²SCAN", "program": "our DFT code", "values": {"formation energy": -2.435, "cohesive energy": 5.67}, "vCPU_hours": 0.1, "longest_run": "Our DFT code, r²SCAN single point (24 atoms, 175 k-points): 33 s on 4 vCPUs (AMD EPYC 7R43)"}, {"method": "r²SCAN", "program": "VASP 6.6.1", "values": {"formation energy": -2.442, "cohesive energy": 5.66}}, {"method": "r²SCAN", "program": "ABINIT 10.8.3", "notes": ["With this program's PAW files, the formation energies of some oxides, nitrides and fluorides lay 0.04 to 0.07 eV per atom from another program's in tests."], "values": {"formation energy": -2.423}}, {"method": "r²SCAN+D3", "program": "our DFT code", "values": {"formation energy": -2.463}, "vCPU_hours": 0.088, "longest_run": "Our DFT code, r²SCAN+D3 single point (24 atoms, 54 k-points, spin-polarised): 10 s on 4 vCPUs (AMD EPYC)"}, {"method": "r²SCAN+D4", "program": "our DFT code", "values": {"formation energy": -2.453}, "vCPU_hours": 0.087, "longest_run": "Our DFT code, r²SCAN+D4 single point (24 atoms, 54 k-points, spin-polarised): 10 s on 4 vCPUs (AMD EPYC)"}, {"method": "r²SCAN+rVV10", "program": "our DFT code", "values": {"formation energy": -2.464, "cohesive energy": 5.75}, "vCPU_hours": 0.089, "longest_run": "Our DFT code, r²SCAN+rVV10 single point (24 atoms, 54 k-points, spin-polarised): 10 s on 4 vCPUs (AMD EPYC)"}, {"method": "SCAN", "program": "VASP 6.6.1", "values": {"formation energy": -2.467}}], "hybrid functionals": [{"method": "B3LYP", "program": "our DFT code", "values": {"formation energy": -2.489}, "vCPU_hours": 0.33, "longest_run": "Our DFT code, B3LYP relaxation (24 atoms, 3×3×3 k-mesh, 7 steps): 40 s on 16 vCPUs (AMD EPYC)"}, {"method": "HSE06", "program": "our DFT code", "values": {"formation energy": -2.336}, "vCPU_hours": 0.27, "longest_run": "Our DFT code, r²SCAN single point (24 atoms, 175 k-points): 33 s on 4 vCPUs (AMD EPYC 7R43)"}, {"method": "HSE06", "program": "VASP 6.6.1", "values": {"formation energy": -2.339}}, {"method": "HSE06+D3", "program": "our DFT code", "values": {"formation energy": -2.391}, "vCPU_hours": 0.25, "longest_run": "Our DFT code, HSE06+D3 relaxation (24 atoms, 3×3×3 k-mesh, 6 steps): 22 s on 16 vCPUs (AMD EPYC)"}, {"method": "HSEsol", "program": "our DFT code", "values": {"formation energy": -2.378}, "vCPU_hours": 0.41, "longest_run": "Our DFT code, HSEsol relaxation (24 atoms, 3×3×3 k-mesh, 4 steps): 57 s on 16 vCPUs (AMD EPYC)"}, {"method": "PBE0", "program": "our DFT code", "values": {"formation energy": -2.34}, "vCPU_hours": 0.31, "longest_run": "Our DFT code, PBE0 relaxation (24 atoms, 3×3×3 k-mesh, 7 steps): 35 s on 16 vCPUs (AMD EPYC)"}, {"method": "r²SCAN0", "program": "our DFT code", "values": {"formation energy": -2.467}, "vCPU_hours": 0.33, "longest_run": "Our DFT code, r²SCAN0 relaxation (24 atoms, 3×3×3 k-mesh, 7 steps): 40 s on 16 vCPUs (AMD EPYC)"}, {"method": "r²SCANh", "program": "our DFT code", "values": {"formation energy": -2.449}, "vCPU_hours": 0.25, "longest_run": "Our DFT code, r²SCAN single point (24 atoms, 175 k-points): 33 s on 4 vCPUs (AMD EPYC 7R43)"}], "the RPA": [{"method": "RPA", "program": "VASP 6.6.1", "structure_from": "r²SCAN", "uncertainty_of_the_calculation": {"formation energy": 0.03, "cohesive energy": 0.05}, "notes": ["The RPA's orbitals, r²SCAN's and not PBEsol's, were chosen here partly because they matched measured energies and volumes slightly better, in tests that may have included this crystal.", "In our tests on seven salts of Na, the RPA's formation energies on r²SCAN's orbitals were lower in VASP than in a second program, by 0.02 to 0.04 eV per atom."], "values": {"formation energy": -2.5, "cohesive energy": 5.37}}], "quantum Monte Carlo and coupled clusters": [{"method": "diffusion Monte Carlo", "program": "QMCPACK 4.4.0; Quantum ESPRESSO 7.5", "structure_from": "r²SCAN", "uncertainty_of_the_calculation": {"cohesive energy": 0.07}, "values": {"cohesive energy": 5.65}}]}, "without_a_value": [{"methods": ["AM05 in VASP"], "why": "It ran, and gave no value of this that we count. Its report says: Elemental O couldn't be calculated in AM05, so there is no formation energy."}, {"methods": ["r²SCAN-L in VASP"], "why": "Our set-up doesn't run it."}, {"methods": ["OFR2 in VASP"], "why": "Our set-up doesn't run it."}, {"methods": ["AFQMC on cohesion, on r²SCAN in our DFT code"], "why": "Our set-up doesn't run it: Its cell has over 96 electrons to be walked, which is too many for the memory that a run is given here, in the larger basis that a cohesive energy needs."}]}